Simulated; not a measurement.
{"formula": "FeCo4", "space_group": "I4/mmm", "property": "plasma frequency and Fermi velocity", "method": {"name": "r²SCAN", "program": "The DFT code and BoltzTraP2 26.3.1", "known_error": "In our tests on 28 metals, its plasma frequencies missed the measured ones by 13% in the median and were mostly too high, most of all in the magnets Fe and FeSn, at 1.7 and 2.6 times the measured."}, "notes": ["BoltzTraP2 interpolated the bands from 2299 irreducible k-points. The sums over the Fermi surface are at 300 K, without spin–orbit coupling. The plasma frequency is Drude's, unscreened. All electrons are taken to have one mean free path λ, which isn't calculated. Correlations that make electrons heavier are left out.", "These are the figures of the magnetic order that is given, and can change much with that order.", "The remaining notes are on the crystal's structure and ground state.", "r²SCAN puts the magnetic metals Cr, Fe and Co too low in energy beside many of their compounds, so one that has been made can seem unstable, most of all where that element is among its competing phases.", "r²SCAN can give a metal moments that are too large, or that the real one lacks, and can choose the wrong order."], "structure": {"cell": {"a": 2.811, "c": 14.125}, "sites": [["Fe", "2a", 0, 0, 0], ["Co", "4e", 0, 0, 0.202], ["Co", "4e", 0, 0, 0.3995]], "relaxed_in": "r²SCAN", "starting_structure": "a calculated one from the Alexandria database"}, "values": {"plasma_frequency_eV": 7.38, "rms_fermi_velocity_1e5_m_per_s": 5.46, "resistivity_times_mean_free_path_1e-16_ohm_m2": 6.62, "lowest_plasma_frequency_eV": 7.2, "highest_plasma_frequency_eV": 7.47, "resistivity_times_mean_free_path_along_best_axis_1e-16_ohm_m2": 5.98, "resistivity_times_mean_free_path_along_worst_axis_1e-16_ohm_m2": 8.43, "spin_polarisation_of_current_percent": 62}, "ground_state": {"method": "r²SCAN", "program": "dft", "energy_above_hull_meV_per_atom": 4, "magnetic_order": "ferromagnetic"}, "notes_on_the_results": {"notes": ["The plasma frequency is 7.47 eV in the ab plane and 7.20 along c, with a root mean square of 7.38.", "The resistivity times λ is 5.98 × 10⁻¹⁶ Ω m² in the ab plane and 8.43 along c, with a harmonic mean of 6.62.", "The mean plasma frequency is 6.63 eV for the majority spin and 3.23 eV for the minority spin, which add in squares. In these sums the two spins have 0.13 and 0.65 states per eV and atom, with root-mean-square velocities of 12.0 and 2.62 × 10⁵ m/s. With one relaxation time, the current's spin polarisation is 62%, in favour of the majority spin."]}, "run_times": {"this_property": ["r²SCAN single point with band energies (5 atoms, 1,600 k-points, bands at 157 k-points, spin-polarised): 30 s on 4 vCPUs (AMD EPYC).", "r²SCAN single point with band energies, 10 runs (5 atoms, 1,600 k-points, spin-polarised): from 11 s (bands at 335 k-points) to 16 s (bands at 320 k-points) on 16 vCPUs, summing to 2.1 min.", "BoltzTraP2, band interpolation and Boltzmann transport, 4 runs (5 atoms): from 24 s (11 bands, 157 irreducible k-points) to 72 s (12 bands, 2,299 irreducible k-points) on 4 vCPUs (Intel Xeon), summing to 2.6 min.", "Together these used 47 vCPU-minutes."]}}